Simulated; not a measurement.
{"property": "core-level binding energies and their shifts (XPS)", "surface": "bare β-Si₃N₄(0001)", "species": "SiH(NMe2)3 (tris(dimethylamino)silane), after a reaction on the surface. It is split into C6H18N3Si (bonded to the surface's N and Si) and H (bonded to the surface's N). Within the adsorbate 1 C–H bond opened.", "structure_from": "r²SCAN+rVV10 in our DFT code relaxed it, after a search with a learned potential. That search was for the whole adsorbate and met this product on the way, so other products may lie lower, and the barrier to it wasn't calculated. In that functional it lies at -6.42 eV from the clean slab and the free adsorbate.", "series": ["Core levels of the products of the adsorption of the dimethylaminosilanes on bare β-Si₃N₄(0001), changing the number of amino groups", "Core levels of the products of the adsorption of SiH(NMe2)3 on β-Si₃N₄(0001), changing how the surface is ended"], "slab": "The slab was cut from the bulk crystal, with five atomic planes. Its lowest layers are held at the bulk's places, and their cut bonds are capped with H. Its top was annealed with the learned potential PET-MAD-S 1.6, and r²SCAN+rVV10 then chose among several forms. Here its cell has 46 Si, 63 N, 37 H and 6 C in all, on 1.50 nm², which makes 0.67 of the added species per nm². This is the cleaved face, whose threefold Si and twofold N atoms have states in the gap. The crystal's own narrow channels run straight through the slab, to its held back. The clean face is metastable, as a rearranged form of a slab of 123 atoms lies about 1.5 eV lower in r²SCAN+rVV10.", "definition": "A binding energy is the energy that takes one electron out of that atom's core shell, with the other electrons relaxed and the nuclei held, as in the main line of an X-ray photoelectron spectrum (XPS). It counts from the clean face's vacuum level, with the substrate's own lines held where they are on the clean face, as spectra are aligned in practice. A measured spectrum counts from the sample's Fermi level, and so lies several eV lower, so it's the distances between the lines here, the substrate's included, that compare with one. A shift is this line less the other, so that a positive one is a higher binding energy. Its initial-state part is the change in the depth of the shell's Kohn–Sham level without a hole, and its final-state part is the rest, which is negative where the hole is better screened. Satellites, multiplets and vibrations are left out.", "method": "Plane-wave PAW DFT in VASP 6.6.1, in r²SCAN, HSE06 and PBEsol, all on that one structure, with a cutoff of 450 eV, real-space projectors, Gaussian smearing of 0.05 eV, the Γ point, and the Coulomb kernel cut off across the vacuum. The PAW files are Si_GW, N_GW, H and C. Each energy is the difference of two self-consistent total energies, with and without the hole (ΔSCF). The hole is spherical and has no spin, and the rest of the core is frozen. The runs have no spin. The electron leaves the slab. Our own classical correction turns the thin slab, with a hole in every cell, into a thick solid with one hole. It treats the hole as a charge in a layered dielectric (after Komsa and Pasquarello, Phys. Rev. Lett. 110, 095505, 2013), whose permittivity is the slab's own answer to a field in r²SCAN. With a hole the bands' fillings are held, with few or no empty bands, so VASP's warnings of too few bands and of their order are expected. The energy is minimised until a step gains under 3 meV, or for at most 16 steps (twice, if those still gain over 30), in PBEsol from the ground state's orbitals, and then in each other functional from the last one's. That aims at the state which grows out of the ground state, though where the hole pulls an empty level down, electrons can drift into it. Charges are Bader's, from critic2, and count the hole's own. They're only a rough guide to a shift, since a hole makes its atom's basin swell, and the border between two atoms of one element moves easily. So a species' gain of Bader electrons overstates what the hole draws from the slab, most of all where its atom is bonded to the surface. A bond here is a distance within about 0.4 Å of the sum of two covalent radii. For H that is 0.3 Å, so a line's fragment may be named without an H that bridges to the surface.", "scale": "The calculation gives only differences, so each functional is made to match one measured line of each element, which no shift depends on: Si 2p3/2 at 107.1 eV in SiH4 gas (our estimate from the 107.3 eV that Ozaki et al., 2016 give for Si 2p, which we take for the doublet's centre); N 1s at 405.52 eV in NH3 gas (as given by Jana and Herbert, 2023); C 1s at 290.84 eV in CH4 gas (as given by Wang and Chong, 2025).", "known_errors": "Our lab check was on OH, water and small molecules on oxides, half of them on TiO₂. r²SCAN missed 14 measured shifts between two lines of one element in one sample by 0.30 eV on average, or 11% of their mean size (HSE06 by 0.31 eV and PBEsol by 0.29 eV), and by 1.1 at most, and had the right sign in 14 of the 14 of 0.2 eV or more. It missed 4 distances between lines of unlike elements by 0.34 eV on average, or 0.16% (HSE06 by 0.26 eV and PBEsol by 0.53 eV), and by 0.5 at most. That met our own marks. It had no case like this one, with such a species on this sort of substrate, so these values' errors may be larger. On the molecules by which we chose the PAW files, r²SCAN's shifts differed on average from those of all-electron PySCF, whose whole core relaxes, by 0.18 eV for Si (7%; 6 molecules; 0.11 eV in the final-state part alone), 0.04 eV for N (1%; 8 molecules; 0.02 eV in the final-state part alone) and 0.05 eV for C (1%; 10 molecules; 0.03 eV in the final-state part alone). In tests on a few insulators and semiconductors, a line moved by 0.03 eV on average and 0.16 at most with the holes twice as far apart, at the same coverage (21 holes, in PBEsol); by 0.03 eV on average and 0.10 at most with a thicker slab (9 holes, in PBEsol); by 0.01 eV on average and 0.08 at most with a finer k-mesh (15 holes, in PBEsol); by 0.03 eV on average and 0.13 at most with a cutoff of 600 eV and exact projectors (9 holes, in r²SCAN). Between our thin slabs of one compound, the distance of the substrate's own lines from each other varies by up to about 0.4 eV (0.7 in SrTiO₃). No shift of a surface species from a free molecule was checked against measurements, and such a one also has the error of the face's vacuum level. The lines are for this coverage, and include the field of the species in the other cells. In three PBEsol tests outside metals, a quarter of the coverage moved a line by 0.14 to 0.37 eV, or 14 to 27% of the species' change to the vacuum level. A line also depends on its structure: bonds 0.02 Å shorter moved one molecule's Hf 4f by 0.22 eV.", "substrate": {"about": "Its own lines are of a hole on one atom near the clean slab's middle, which is only 3 Å under its outermost atoms, moved by their initial-state shifts to the mean of that element's atoms there.", "binding_energy_eV": {"Si 2p3/2": {"r²SCAN": 106.81, "HSE06": 106.81, "PBEsol": 106.73}, "N 1s": {"r²SCAN": 402.64, "HSE06": 402.66, "PBEsol": 402.81}}, "standard_deviation_of_those_atoms'_levels_in_r²SCAN_eV": {"Si": 0.15, "N": 0.25}, "electronic_permittivity_in_the_slab's_middle_in_r²SCAN": 4.2, "change_of_the_vacuum_level_from_the_clean_face's_in_r²SCAN_eV": -1.26}, "lines": [{"line": "Si 2p3/2", "atom": "Si1", "which_is": "Si in C6H18N3Si, bonded to H and 3 N, and to N of the surface", "atoms_like_it_with_itself": 1, "bond_lengths_ang": {"H": [1.47], "N": [1.76, 2.02, 2.09], "surface N": [1.82]}, "height_over_the_clean_face's_outermost_heavy_atom_ang": 1.4, "binding_energy_eV": {"r²SCAN": 107.41, "HSE06": 107.52, "PBEsol": 107.29}, "shifts": [{"from": "the substrate's own line", "eV": {"r²SCAN": 0.6, "HSE06": 0.7, "PBEsol": 0.57}, "initial-state_part_in_r²SCAN_eV": 0.62, "final-state_part_in_r²SCAN_eV": -0.02}, {"from": "free SiH(NMe2)3's Si bonded to H and 3 N", "eV": {"r²SCAN": 1.25, "HSE06": 1.31, "PBEsol": 1.21}, "initial-state_part_in_r²SCAN_eV": 2.66, "final-state_part_in_r²SCAN_eV": -1.41}], "in_r²SCAN": {"bader_charge_without_and_with_the_hole_e": [2.91, 2.45], "species'_gain_of_bader_electrons_with_the_hole": 0.44, "correction_for_the_hole's_images_already_included_eV": 2.14}}, {"line": "N 1s", "atom": "N2", "which_is": "N in C6H18N3Si, bonded to 2 C and Si, and to Si of the surface", "atoms_like_it_with_itself": 1, "bond_lengths_ang": {"C": [1.49, 1.49], "Si": [2.09], "surface Si": [1.8]}, "height_over_the_clean_face's_outermost_heavy_atom_ang": 1.5, "binding_energy_eV": {"r²SCAN": 404.95, "HSE06": 405.01, "PBEsol": 405.09}, "shifts": [{"from": "the substrate's own line", "eV": {"r²SCAN": 2.31, "HSE06": 2.35, "PBEsol": 2.27}, "initial-state_part_in_r²SCAN_eV": 2.06, "final-state_part_in_r²SCAN_eV": 0.25}, {"from": "free SiH(NMe2)3's N bonded to 2 C and Si", "eV": {"r²SCAN": 1.2, "HSE06": 1.22, "PBEsol": 1.18}, "initial-state_part_in_r²SCAN_eV": 2.67, "final-state_part_in_r²SCAN_eV": -1.47}], "in_r²SCAN": {"bader_charge_without_and_with_the_hole_e": [-1.58, -1.37], "species'_gain_of_bader_electrons_with_the_hole": 0.22, "correction_for_the_hole's_images_already_included_eV": 2.14}}, {"line": "N 1s", "atom": "N3", "which_is": "N in C6H18N3Si, bonded to 2 C and Si, and to Si of the surface", "atoms_like_it_with_itself": 1, "bond_lengths_ang": {"C": [1.49, 1.5], "Si": [2.02], "surface Si": [1.81]}, "height_over_the_clean_face's_outermost_heavy_atom_ang": 1.3, "binding_energy_eV": {"r²SCAN": 405.59, "HSE06": 405.64, "PBEsol": 405.71}, "shifts": [{"from": "the substrate's own line", "eV": {"r²SCAN": 2.95, "HSE06": 2.99, "PBEsol": 2.89}, "initial-state_part_in_r²SCAN_eV": 2.65, "final-state_part_in_r²SCAN_eV": 0.3}, {"from": "free SiH(NMe2)3's N bonded to 2 C and Si", "eV": {"r²SCAN": 1.84, "HSE06": 1.86, "PBEsol": 1.8}, "initial-state_part_in_r²SCAN_eV": 3.26, "final-state_part_in_r²SCAN_eV": -1.42}], "in_r²SCAN": {"bader_charge_without_and_with_the_hole_e": [-1.6, -1.38], "species'_gain_of_bader_electrons_with_the_hole": 0.21, "correction_for_the_hole's_images_already_included_eV": 2.13}}, {"line": "C 1s", "atom": "C4", "which_is": "C in C6H18N3Si, bonded to 2 H and N, and to Si of the surface", "atoms_like_it_with_itself": 1, "bond_lengths_ang": {"H": [1.1, 1.1], "N": [1.47], "surface Si": [1.88]}, "height_over_the_clean_face's_outermost_heavy_atom_ang": 1.4, "binding_energy_eV": {"r²SCAN": 290.3, "HSE06": 290.34, "PBEsol": 290.39}, "shifts": [{"from": "free SiH(NMe2)3's C bonded to 3 H and N", "eV": {"r²SCAN": -0.83, "HSE06": -0.8, "PBEsol": -0.72}, "initial-state_part_in_r²SCAN_eV": 0.83, "final-state_part_in_r²SCAN_eV": -1.66}], "in_r²SCAN": {"bader_charge_without_and_with_the_hole_e": [-0.25, -0.98], "species'_gain_of_bader_electrons_with_the_hole": 0.24, "correction_for_the_hole's_images_already_included_eV": 2.13}}, {"line": "N 1s", "atom": "N5", "which_is": "N in C6H18N3Si, bonded to 2 C and Si", "atoms_like_it_with_itself": 1, "bond_lengths_ang": {"C": [1.46, 1.47], "Si": [1.76]}, "height_over_the_clean_face's_outermost_heavy_atom_ang": 1.9, "binding_energy_eV": {"r²SCAN": 403.84, "HSE06": 403.88, "PBEsol": 404.01}, "shifts": [{"from": "the substrate's own line", "eV": {"r²SCAN": 1.21, "HSE06": 1.22, "PBEsol": 1.2}, "initial-state_part_in_r²SCAN_eV": 0.77, "final-state_part_in_r²SCAN_eV": 0.44}, {"from": "free SiH(NMe2)3's N bonded to 2 C and Si", "eV": {"r²SCAN": 0.1, "HSE06": 0.09, "PBEsol": 0.1}, "initial-state_part_in_r²SCAN_eV": 1.38, "final-state_part_in_r²SCAN_eV": -1.28}], "in_r²SCAN": {"bader_charge_without_and_with_the_hole_e": [-1.5, -1.31], "species'_gain_of_bader_electrons_with_the_hole": 0.22, "correction_for_the_hole's_images_already_included_eV": 2.21}}, {"line": "C 1s", "atom": "C6", "which_is": "C in C6H18N3Si, bonded to 3 H and N", "atoms_like_it_with_itself": 1, "bond_lengths_ang": {"H": [1.09, 1.09, 1.09], "N": [1.49]}, "height_over_the_clean_face's_outermost_heavy_atom_ang": 1.9, "binding_energy_eV": {"r²SCAN": 290.52, "HSE06": 290.53, "PBEsol": 290.52}, "shifts": [{"from": "free SiH(NMe2)3's C bonded to 3 H and N", "eV": {"r²SCAN": -0.61, "HSE06": -0.61, "PBEsol": -0.6}, "initial-state_part_in_r²SCAN_eV": 0.63, "final-state_part_in_r²SCAN_eV": -1.24}], "in_r²SCAN": {"bader_charge_without_and_with_the_hole_e": [0.24, -0.81], "species'_gain_of_bader_electrons_with_the_hole": 0.17, "correction_for_the_hole's_images_already_included_eV": 2.18}}, {"line": "C 1s", "atom": "C7", "which_is": "C in C6H18N3Si, bonded to 3 H and N", "atoms_like_it_with_itself": 4, "bond_lengths_ang": {"H": [1.08, 1.09, 1.09], "N": [1.5]}, "height_over_the_clean_face's_outermost_heavy_atom_ang": 1.7, "binding_energy_eV": {"r²SCAN": 291.23, "HSE06": 291.26, "PBEsol": 291.19}, "shifts": [{"from": "free SiH(NMe2)3's C bonded to 3 H and N", "eV": {"r²SCAN": 0.1, "HSE06": 0.12, "PBEsol": 0.08}, "initial-state_part_in_r²SCAN_eV": 1.38, "final-state_part_in_r²SCAN_eV": -1.28}], "in_r²SCAN": {"bader_charge_without_and_with_the_hole_e": [0.25, -0.79], "species'_gain_of_bader_electrons_with_the_hole": 0.15, "range_of_the_like_atoms'_initial-state_shifts_from_this_one_eV": [-0.05, 0.6], "correction_for_the_hole's_images_already_included_eV": 2.15}}, {"line": "Si 2p3/2", "atom": "Si8", "which_is": "surface Si bonded to 3 N, and to C of the species", "atoms_like_it_with_itself": 1, "bond_lengths_ang": {"N": [1.62, 1.77, 1.85], "species C": [1.88]}, "height_over_the_clean_face's_outermost_heavy_atom_ang": -0.2, "binding_energy_eV": {"r²SCAN": 105.96, "HSE06": 105.98, "PBEsol": 105.95}, "shifts": [{"from": "the substrate's own line", "eV": {"r²SCAN": -0.85, "HSE06": -0.83, "PBEsol": -0.77}, "initial-state_part_in_r²SCAN_eV": -0.83, "final-state_part_in_r²SCAN_eV": -0.02}], "in_r²SCAN": {"bader_charge_without_and_with_the_hole_e": [2.98, 2.65], "correction_for_the_hole's_images_already_included_eV": 1.96}}, {"line": "N 1s", "atom": "N9", "which_is": "surface N bonded to 2 Si, and to Si of the species", "atoms_like_it_with_itself": 1, "bond_lengths_ang": {"Si": [1.73, 1.8], "species Si": [1.82]}, "height_over_the_clean_face's_outermost_heavy_atom_ang": -0.1, "binding_energy_eV": {"r²SCAN": 403.18, "HSE06": 403.23, "PBEsol": 403.32}, "shifts": [{"from": "the substrate's own line", "eV": {"r²SCAN": 0.54, "HSE06": 0.57, "PBEsol": 0.5}, "initial-state_part_in_r²SCAN_eV": 0.65, "final-state_part_in_r²SCAN_eV": -0.11}], "in_r²SCAN": {"bader_charge_without_and_with_the_hole_e": [-2.27, -1.71], "correction_for_the_hole's_images_already_included_eV": 1.98}}, {"line": "N 1s", "atom": "N10", "which_is": "surface N bonded to H and 2 Si", "atoms_like_it_with_itself": 1, "bond_lengths_ang": {"H": [1.01], "Si": [1.69, 1.74]}, "height_over_the_clean_face's_outermost_heavy_atom_ang": -0.3, "binding_energy_eV": {"r²SCAN": 403.6, "HSE06": 403.6, "PBEsol": 403.69}, "shifts": [{"from": "the substrate's own line", "eV": {"r²SCAN": 0.97, "HSE06": 0.95, "PBEsol": 0.88}, "initial-state_part_in_r²SCAN_eV": 0.54, "final-state_part_in_r²SCAN_eV": 0.43}], "in_r²SCAN": {"bader_charge_without_and_with_the_hole_e": [-1.96, -1.54], "correction_for_the_hole's_images_already_included_eV": 1.94}}, {"line": "Si 2p3/2", "atom": "Si11", "which_is": "surface Si bonded to 3 N, and to N of the species", "atoms_like_it_with_itself": 2, "bond_lengths_ang": {"N": [1.71, 1.73, 1.78], "species N": [1.8]}, "height_over_the_clean_face's_outermost_heavy_atom_ang": -0.2, "binding_energy_eV": {"r²SCAN": 107.54, "HSE06": 107.59, "PBEsol": 107.42}, "shifts": [{"from": "the substrate's own line", "eV": {"r²SCAN": 0.73, "HSE06": 0.78, "PBEsol": 0.7}, "initial-state_part_in_r²SCAN_eV": 0.76, "final-state_part_in_r²SCAN_eV": -0.03}], "in_r²SCAN": {"bader_charge_without_and_with_the_hole_e": [3.05, 2.92], "range_of_the_like_atoms'_initial-state_shifts_from_this_one_eV": [0.0, 0.1], "correction_for_the_hole's_images_already_included_eV": 1.98}}], "agreement_of_the_functionals": {"shifts_whose_sign_they_agree_on": 13, "shifts_whose_sign_they_disagree_on": 0, "other_shifts_within_0.1_eV_of_zero_in_one_or_more": 2, "their_mean_span": "0.07 eV, or 6% of the shifts' mean size"}, "clean_face's_top_atoms'_binding_energies_in_r²SCAN_eV": ["N bonded to 3 Si, 0.0 Å deep: 404.16", "Si bonded to 3 N, 0.5 Å deep: 107.24", "N bonded to 2 Si, 0.2 Å deep: 401.74", "Si bonded to 4 N, 1.6 Å deep: 106.64", "N bonded to 3 Si, 1.7 Å deep: 402.12", "N bonded to 3 Si, 1.7 Å deep: 402.98"], "structure": {"about": "In Å, with z along the outward normal. The atoms with lines are numbered, and the rest of the species and the slab's nearest atoms follow.", "cell_ang": [[13.158, 0.0, 0.0], [-6.579, 11.395, 0.0], [0.0, 0.0, 22.0]], "atoms": ["Si1 0.00 0.00 0.00", "N2 -1.54 1.42 0.09", "N3 1.06 -1.71 -0.04", "C4 2.41 1.84 0.04", "N5 1.28 1.06 0.57", "C6 -1.28 2.80 0.57", "C7 0.09 -2.78 0.37", "Si8 2.13 2.74 -1.59", "N9 -0.88 -0.46 -1.52", "N10 2.98 -0.49 -1.69", "Si11 -1.90 0.94 -1.61", "H -0.59 -0.55 1.23", "C -2.55 0.85 1.03", "H -2.12 0.88 2.03", "H -2.79 -0.18 0.79", "H -3.46 1.45 1.01", "H -1.02 2.75 1.62", "H -2.18 3.40 0.43", "H -0.47 3.23 -0.02", "C 2.07 -1.66 1.06", "H 2.56 -2.64 1.16", "H 1.55 -1.43 1.99", "H 2.81 -0.89 0.88", "H 0.60 -3.73 0.48", "H -0.70 -2.89 -0.36", "H -0.33 -2.47 1.33", "C 1.25 1.25 2.02", "H 3.37 1.32 0.14", "H 2.52 2.71 0.70", "H 1.15 2.31 2.27", "H 0.42 0.72 2.48", "H 2.18 0.88 2.48", "H 3.65 -0.33 -0.95", "N 0.53 3.02 -1.71", "Si 1.98 -1.85 -1.60", "N -1.52 1.72 -3.09", "Si 3.45 0.43 -3.09", "N 2.76 2.00 -3.07", "N -3.65 0.61 -1.50", "Si -0.68 -1.52 -2.96", "N 2.96 4.39 -1.40", "N 0.57 -4.67 -1.64", "N -3.63 3.42 -1.62", "N 3.01 -3.27 -1.39", "N -1.40 -3.11 -2.93", "N 1.03 -1.81 -3.03", "N 5.16 0.60 -3.03", "Si -4.47 2.07 -1.89", "N 2.93 -0.39 -4.54", "Si -1.89 0.84 -4.53", "Si -0.38 3.07 -3.05", "Si 2.26 2.81 -4.52", "N -1.14 -0.74 -4.48", "Si 2.15 -4.68 -1.88", "Si 4.60 4.38 -1.86", "N 5.09 -2.17 -3.10"]}, "run_times": ["the ground state of a slab in VASP, in PBEsol and then r²SCAN and then HSE06, with its answer to a field (152 atoms): 1,536 s on 16 vCPUs (AMD EPYC).", "a core hole of a slab in VASP, in PBEsol and then r²SCAN and then HSE06, 11 runs (152 atoms): 697 to 1,027 s each on 16 vCPUs (AMD EPYC, Intel Xeon)."]}